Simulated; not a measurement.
{"series": "Ions by the loss of H from SnHₙ(OMe), in the gas", "what_changes": "the number of H ligands, n", "about": "These values are gathered from the members' own records, and the series may have further members that aren't given here. A pair of members is compared in the methods that have both. The methods disagree on it if two put it in opposite orders, each by more than any stated margin, and it's otherwise too close to tell if one is within that margin. Signs are counted likewise. A percentage is null where the mean size is within the margin. Agreement between methods doesn't show that they're right.", "quantities": [{"quantity": "the threshold at 0 K of dissociative attachment, with the electron on what is lost, in eV", "methods_and_checks": ["A threshold is the least energy that an electron has to bring for the parts at rest, with no barrier or resonance calculated, and a negative one means that the step gives out energy. Single points in PySCF, in a triple-zeta basis with diffuse functions (quadruple zeta for CCSD(T)), on ωB97X-D3(BJ) structures, with a shared spin–orbit shift and, unless the value is vertical, zero-point energy. A member may never have been made. Each ion has the lowest form that any start reached. Other isomers weren't searched for, and may lie lower. Thresholds of attachment aren't checked against measurements."], "members": [{"member": "e⁻ + SnH(OMe) → Sn(OMe) + H⁻", "ωB97M-V": 1.92, "PBE0-D3(BJ)": 1.99, "r²SCAN-D4": 1.93, "B2GP-PLYP-D3(BJ)": 2.07, "CCSD(T)": 1.96}, {"member": "e⁻ + SnH2(OMe) → SnH(OMe) + H⁻", "ωB97M-V": 0.73, "PBE0-D3(BJ)": 0.9, "r²SCAN-D4": 0.91, "B2GP-PLYP-D3(BJ)": 0.85, "CCSD(T)": 0.73}, {"member": "e⁻ + SnH3(OMe) → SnH2(OMe) + H⁻", "ωB97M-V": 2.37, "PBE0-D3(BJ)": 2.42, "r²SCAN-D4": 2.31, "B2GP-PLYP-D3(BJ)": 2.55, "CCSD(T)": 2.44}], "agreement": {"margin": 0.05, "all methods": {"on_each_member's_sign": {"agree": 3, "disagree": 0}, "on_each_pair's_order": {"agree": 3, "disagree": 0}}, "PBE0-D3(BJ) against ωB97M-V": {"on_each_member's_sign": {"agree": 3, "disagree": 0}, "on_each_pair's_order": {"agree": 3, "disagree": 0}, "mean_difference": 0.0967, "mean_absolute_difference_as_percent_of_the_mean_size": 5.8, "mean_absolute_difference_in_changes_between_members_as_percent_of_their_mean_size": 7.3}, "r²SCAN-D4 against ωB97M-V": {"on_each_member's_sign": {"agree": 3, "disagree": 0}, "on_each_pair's_order": {"agree": 3, "disagree": 0}, "mean_difference": 0.0433, "mean_absolute_difference_as_percent_of_the_mean_size": 5.0, "mean_absolute_difference_in_changes_between_members_as_percent_of_their_mean_size": 14.6}, "B2GP-PLYP-D3(BJ) against ωB97M-V": {"on_each_member's_sign": {"agree": 3, "disagree": 0}, "on_each_pair's_order": {"agree": 3, "disagree": 0}, "mean_difference": 0.15, "mean_absolute_difference_as_percent_of_the_mean_size": 9.0, "mean_absolute_difference_in_changes_between_members_as_percent_of_their_mean_size": 3.7}, "CCSD(T) against ωB97M-V": {"on_each_member's_sign": {"agree": 3, "disagree": 0}, "on_each_pair's_order": {"agree": 3, "disagree": 0}, "mean_difference": 0.0367, "mean_absolute_difference_as_percent_of_the_mean_size": 2.2, "mean_absolute_difference_in_changes_between_members_as_percent_of_their_mean_size": 4.3}}}, {"quantity": "the threshold at 0 K of dissociative ionisation, in eV", "methods_and_checks": ["A threshold is the least energy that an electron has to bring for the parts at rest, with no barrier or resonance calculated, and a negative one means that the step gives out energy. Single points in PySCF, in a triple-zeta basis with diffuse functions (quadruple zeta for CCSD(T)), on ωB97X-D3(BJ) structures, with a shared spin–orbit shift and, unless the value is vertical, zero-point energy. A member may never have been made. Each ion has the lowest form that any start reached. Other isomers weren't searched for, and may lie lower. The check that follows covers only the members that are marked as within it. On 16 measured thresholds of dissociative ionisation (of halomethanes, three hydrides and three carbonyls), ωB97M-V is off by a mean of 0.25 eV (2.1%), which passes the limit of 3% that was set beforehand, as do its trends."], "members": [{"member": "e⁻ + SnH(OMe) → Sn(OMe)⁺ + H + 2 e⁻", "ωB97M-V": 9.09, "PBE0-D3(BJ)": 9.03, "r²SCAN-D4": 9.09, "B2GP-PLYP-D3(BJ)": 8.92, "CCSD(T)": 9.1}, {"member": "e⁻ + SnH2(OMe) → SnH(OMe)⁺ + H + 2 e⁻", "ωB97M-V": 10.08, "PBE0-D3(BJ)": 9.95, "r²SCAN-D4": 9.98, "B2GP-PLYP-D3(BJ)": 9.9, "CCSD(T)": 10.09}, {"member": "e⁻ + SnH3(OMe) → SnH2(OMe)⁺ + H + 2 e⁻", "ωB97M-V": 10.43, "PBE0-D3(BJ)": 10.34, "r²SCAN-D4": 10.39, "B2GP-PLYP-D3(BJ)": 10.31, "CCSD(T)": 10.45}], "agreement": {"margin": 0.05, "all methods": {"on_each_member's_sign": {"agree": 3, "disagree": 0}, "on_each_pair's_order": {"agree": 3, "disagree": 0}}, "PBE0-D3(BJ) against ωB97M-V": {"on_each_member's_sign": {"agree": 3, "disagree": 0}, "on_each_pair's_order": {"agree": 3, "disagree": 0}, "mean_difference": -0.0933, "mean_absolute_difference_as_percent_of_the_mean_size": 0.9, "mean_absolute_difference_in_changes_between_members_as_percent_of_their_mean_size": 5.2}, "r²SCAN-D4 against ωB97M-V": {"on_each_member's_sign": {"agree": 3, "disagree": 0}, "on_each_pair's_order": {"agree": 3, "disagree": 0}, "mean_difference": -0.0467, "mean_absolute_difference_as_percent_of_the_mean_size": 0.5, "mean_absolute_difference_in_changes_between_members_as_percent_of_their_mean_size": 7.5}, "B2GP-PLYP-D3(BJ) against ωB97M-V": {"on_each_member's_sign": {"agree": 3, "disagree": 0}, "on_each_pair's_order": {"agree": 3, "disagree": 0}, "mean_difference": -0.157, "mean_absolute_difference_as_percent_of_the_mean_size": 1.6, "mean_absolute_difference_in_changes_between_members_as_percent_of_their_mean_size": 4.5}, "CCSD(T) against ωB97M-V": {"on_each_member's_sign": {"agree": 3, "disagree": 0}, "on_each_pair's_order": {"agree": 3, "disagree": 0}, "mean_difference": 0.0133, "mean_absolute_difference_as_percent_of_the_mean_size": 0.1, "mean_absolute_difference_in_changes_between_members_as_percent_of_their_mean_size": 0.7}}}, {"quantity": "the threshold at 0 K of dissociative attachment, with the electron on what remains, in eV", "methods_and_checks": ["A threshold is the least energy that an electron has to bring for the parts at rest, with no barrier or resonance calculated, and a negative one means that the step gives out energy. Single points in PySCF, in a triple-zeta basis with diffuse functions (quadruple zeta for CCSD(T)), on ωB97X-D3(BJ) structures, with a shared spin–orbit shift and, unless the value is vertical, zero-point energy. A member may never have been made. Each ion has the lowest form that any start reached. Other isomers weren't searched for, and may lie lower. Thresholds of attachment aren't checked against measurements."], "members": [{"member": "e⁻ + SnH(OMe) → Sn(OMe)⁻ + H", "ωB97M-V": 1.79, "PBE0-D3(BJ)": 1.58, "r²SCAN-D4": 1.55, "B2GP-PLYP-D3(BJ)": 1.71, "CCSD(T)": 1.72}, {"member": "e⁻ + SnH2(OMe) → SnH(OMe)⁻ + H", "ωB97M-V": 0.6, "PBE0-D3(BJ)": 0.53, "r²SCAN-D4": 0.56, "B2GP-PLYP-D3(BJ)": 0.52, "CCSD(T)": 0.55}, {"member": "e⁻ + SnH3(OMe) → SnH2(OMe)⁻ + H", "ωB97M-V": 0.94, "PBE0-D3(BJ)": 0.88, "r²SCAN-D4": 0.87, "B2GP-PLYP-D3(BJ)": 0.9, "CCSD(T)": 0.94}], "agreement": {"margin": 0.05, "all methods": {"on_each_member's_sign": {"agree": 3, "disagree": 0}, "on_each_pair's_order": {"agree": 3, "disagree": 0}}, "PBE0-D3(BJ) against ωB97M-V": {"on_each_member's_sign": {"agree": 3, "disagree": 0}, "on_each_pair's_order": {"agree": 3, "disagree": 0}, "mean_difference": -0.113, "mean_absolute_difference_as_percent_of_the_mean_size": 10.2, "mean_absolute_difference_in_changes_between_members_as_percent_of_their_mean_size": 12.6}, "r²SCAN-D4 against ωB97M-V": {"on_each_member's_sign": {"agree": 3, "disagree": 0}, "on_each_pair's_order": {"agree": 3, "disagree": 0}, "mean_difference": -0.117, "mean_absolute_difference_as_percent_of_the_mean_size": 10.5, "mean_absolute_difference_in_changes_between_members_as_percent_of_their_mean_size": 16.8}, "B2GP-PLYP-D3(BJ) against ωB97M-V": {"on_each_member's_sign": {"agree": 3, "disagree": 0}, "on_each_pair's_order": {"agree": 3, "disagree": 0}, "mean_difference": -0.0667, "mean_absolute_difference_as_percent_of_the_mean_size": 6.0, "mean_absolute_difference_in_changes_between_members_as_percent_of_their_mean_size": 3.4}, "CCSD(T) against ωB97M-V": {"on_each_member's_sign": {"agree": 3, "disagree": 0}, "on_each_pair's_order": {"agree": 3, "disagree": 0}, "mean_difference": -0.04, "mean_absolute_difference_as_percent_of_the_mean_size": 3.6, "mean_absolute_difference_in_changes_between_members_as_percent_of_their_mean_size": 5.9}}}]}